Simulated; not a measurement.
{"formula": "Na3Sb", "space_group": "P6_3/mmc", "property": "relaxed structure and ground state", "method": {"name": "vdW-DF2", "program": "VASP 6.6.1", "in_general": "The crystal is relaxed with density functional theory in VASP, a plane-wave PAW code, using vdW-DF2, a nonlocal van der Waals functional, with spin. DFT starts from a learned potential's guess (PET-MAD or PET-OMat) where that lies near the starting structure, and from the starting structure too where the guess goes far. A few collinear magnetic orders are tried wherever a moment survives, and the relaxation keeps the starting symmetry unless such an order lowers it. All this is at 0 K, for perfectly ordered crystals, without zero-point energy, spin–orbit coupling or a Hubbard U. VASP gives the energies, forces and stresses, and our own optimiser moves the atoms and the cell, with the stress corrected for the finite cutoff."}, "values": {"volume_Å3_per_atom": 30.44, "density_g_per_cm3": 2.6, "formation_energy_eV_per_atom": -0.53, "band_gap_eV": 0.37, "least_direct_gap_eV": 0.37, "magnetic_order": "none"}, "structure": {"cell": {"a": 5.409, "c": 9.611}, "sites": [["Na", "2b", 0, 0, 0.25], ["Na", "4f", "1/3", "2/3", 0.5821], ["Sb", "2c", "1/3", "2/3", 0.25]], "relaxed_in": "vdW-DF2", "starting_structure": "a measured one from the Crystallography Open Database", "before_relaxation": {"space_group": "P6_3/mmc", "cell": {"a": 5.355, "c": 9.496}, "sites": [["Na", "2b", 0, 0, 0.25], ["Na", "4f", "1/3", "2/3", 0.583], ["Sb", "2c", "1/3", "2/3", 0.25]]}}, "measured": ["Measured at an unlisted temperature: a = 5.355 Å and c = 9.496 Å (Zeitschrift für Physikalische Chemie, Abteilung B: Chemie der Elementarprozesse, Aufbau der Materie 37, 323, 1937; COD 1010292). Cells that old were often given in kX units, and so may be 0.2% too short. The relaxed volume is 3.3% larger. In the measured cell, the relaxed fractional coordinates put every atom within 0.01 Å of its measured place."], "notes_on_the_results": {"notes": ["Relaxed Na₃Sb: space group P6_3/mmc, 8 atoms in the primitive cell, 30.44 Å³ per atom, 2.60 g/cm³", "Neighbours: Na1 has 3 Sb at 3.12 Å and 6 Na at 3.52 Å. Na2 has 4 Sb (1 at 3.19 and 3 at 3.52 Å) and 7 Na (1 at 3.23, 3 at 3.50 and 3 at 3.52 Å). Sb has 11 Na (3 at 3.12, 2 at 3.19 and 6 at 3.52 Å).", "Formation energy: −0.530 eV per atom, from bcc Na (space group Im-3m) and rhombohedral Sb (space group R-3m).", "Magnetism: no moments survive from a start with parallel spins.", "Band gap (vdW-DF2): 0.37 eV, direct, at Γ."]}, "run_times": {"this_calculation": ["VASP, vdW-DF2 single point, 2 runs (8 atoms): 39 s (32 k-points, spin-polarised, light settings) and 46 s (108 k-points) on 16 vCPUs (Intel Xeon).", "The learned potential PET-OMat, finite-difference Hessian to precondition DFT's relaxation (8 atoms): 12 s on 4 vCPUs (AMD EPYC).", "VASP, vdW-DF2 relaxation (8 atoms, 75 k-points, 4 steps): 2.1 min on 16 vCPUs (Intel Xeon).", "VASP, vdW-DF2 single point with band energies (8 atoms, 108 k-points, bands at 67 k-points): 1.7 min on 16 vCPUs (Intel Xeon).", "Together these used 85 vCPU-minutes."]}}